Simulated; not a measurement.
{"formula": "GaTa(PO4)2(SO4)", "space_group": "Cc", "property": "Pockels effect", "method": {"name": "r²SCAN perturbation theory for χ⁽²⁾, the Raman tensors, the Born charges and the vibrations at Γ, in a clamped cell at 0 K and at low optical frequency", "program": "The DFT code, with our own scripts for combining those by Veithen, Gonze and Ghosez's formula", "known_error": "In our tests of χ⁽²⁾, from which the electrons' part follows, on 17 crystals with gaps over 1.5 eV in r²SCAN, a main entry was typically 15% from the one measured with infrared light and at worst 3 times it, in NaNO₂, and small entries were far rougher."}, "notes": ["The electrons' response keeps r²SCAN's own gap, which is about 4.0 eV on its k-mesh, though a mesh can miss the band edges. The electrons' part of r doesn't rest on the vibrations, and is given for its own best directions.", "Here x lies along a, and z is normal to a and b.", "The values leave out spin–orbit coupling.", "The remaining notes are on the crystal's structure and ground state.", "In a wide-gap oxide of Ti, V, Nb, Ta, Mo or W, the gap in r²SCAN is typically 0 to 15% below the measured edge of absorption, by our tests."], "values": {"largest_r_pm_per_V": null, "largest_n3r_pm_per_V": null, "largest_n3r_over_the_permittivity_along_the_field_pm_per_V": null, "largest_electrons_part_pm_per_V": 1.07, "refractive_indices_for_light_polarised": {"at θ = 16° from z and φ = 180° from x": 1.68, "along b": 1.705, "at θ = 74° from z and φ = 0° from x": 1.717}}, "structure": {"cell": {"a": 14.775, "b": 8.542, "c": 8.824, "beta": 124.33}, "sites": [["Ga", "4a", -0.0072, 0.2483, -0.0009], ["Ta", "4a", 0.215, 0.2583, 0.6424], ["P", "4a", 0.0943, 0.4707, 0.8118], ["P", "4a", 0.4628, 0.408, 0.8044], ["S", "4a", 0.2521, 0.1069, 0.3246], ["O", "4a", 0.0398, 0.3662, 0.8717], ["O", "4a", 0.0169, 0.4281, 0.1505], ["O", "4a", 0.0699, 0.1697, 0.4669], ["O", "4a", 0.1487, 0.1712, 0.1773], ["O", "4a", 0.1832, 0.4263, 0.4755], ["O", "4a", 0.1653, 0.369, 0.7677], ["O", "4a", 0.2683, 0.1278, 0.5055], ["O", "4a", 0.2526, 0.0671, 0.8027], ["O", "4a", 0.3408, 0.1749, 0.3207], ["O", "4a", 0.3662, 0.3262, 0.8005], ["O", "4a", 0.4633, 0.4199, 0.3367], ["O", "4a", 0.448, 0.3764, 0.6239]], "relaxed_in": "r²SCAN", "starting_structure": "a calculated one from the Materials Project"}, "ground_state": {"method": "r²SCAN", "program": "dft", "energy_above_hull_meV_per_atom": 10, "magnetic_order": "none"}, "notes_on_the_results": {"notes": ["No r is given. A vibration at Γ is imaginary, at 34i cm⁻¹, so in r²SCAN the crystal would distort, unless zero-point motion or heat holds it. The ions' response is given only at a minimum. That vibration's kinetic energy is 97% O. Moving the atoms along the vibration at 34i cm⁻¹ would lower the space group to P1."]}, "run_times": {"this_property": ["r²SCAN DFPT Raman tensors and χ⁽²⁾ with their ground state (34 atoms, 2×2×2 k-mesh, further k-points of its own for the field's response): 5.0 min on 16 vCPUs (Intel Xeon).", "r²SCAN DFPT Γ-point phonons, permittivity and Born charges with their ground state (34 atoms, 24 k-points, further k-points of its own for the field's response): 3.7 min on 16 vCPUs (Intel Xeon).", "Together these used 2.3 vCPU-hours."]}}